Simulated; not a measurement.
{"formula": "Rb2V3O8", "space_group": "P4bm", "property": "magnetic ground state among collinear orders", "method": {"name": "r²SCAN+U (U = 1 eV on V)", "program": "dft", "known_error": "On oxides and halides with a U in our tests, it told rightly whether a magnet has a net moment or is an antiferromagnet in 158 of 184, missed measured ordered moments by 0.3 μB on average, and gave an order to 10 of 11 that really have none. Its competing phases and elements may have used one too. Put on one zero, their energies agreed within 0.13 meV per atom in nine of ten, but about one magnetic run in fifty ended in another state."}, "notes": ["The moments are spins alone, and a site's is that within a sphere whose radius is about 0.4 of its atom's shortest bond.", "A label such as V1 counts that element's sites, in the structure's order.", "A U can give moments to a compound with one d electron that really has none, as it does the metal SrVO₃, and VO₂, whose ions really pair."], "caution": "Some of these results are doubtful; see the notes after them.", "values": {"magnetic_order": "ferromagnetic", "kind_of_order_is_decided_in_this_method": false, "net_moment_μB_per_formula_unit": 1.0, "magnetisation_T": 0.052, "site_moments_μB": {"V1": 0.66, "V2": 0.04, "O1": -0.1}, "list_of_orders": [{"order": "parallel spins", "energy_meV_per_magnetic_atom": 0}, {"order": "spins opposed in all of the V1–V1 pairs at 5.61 Å and none at 6.29 Å", "energy_meV_per_magnetic_atom": 0.0}, {"order": "spins opposed in all of the V1–V1 pairs at 5.61 Å and half at 6.29 Å", "energy_meV_per_magnetic_atom": 0.2}, {"order": "spins opposed in none of the V1–V1 pairs at 5.61 Å and half at 6.29 Å", "energy_meV_per_magnetic_atom": 0.2}]}, "structure": {"cell": {"a": 8.898, "c": 5.614}, "sites": [["Rb", "4c", 0.1698, 0.6698, 0], ["V", "2a", 0, 0, 0.4695], ["V", "4c", 0.3664, 0.8664, 0.4749], ["O", "2a", 0, 0, 0.7546], ["O", "2b", 0.5, 0, 0.3594], ["O", "4c", 0.3703, 0.8703, 0.7655], ["O", "8d", 0.085, 0.1929, 0.3672]], "relaxed_in": "r²SCAN+U (U = 1 eV on V)", "starting_structure": "a calculated one from the Materials Project"}, "ground_state": {"method": "r²SCAN+U", "program": "dft", "energy_above_hull_meV_per_atom": 0}, "notes_on_the_results": {"notes": ["By their coarse meshes of k-points, the list's energies can be several meV off.", "The lowest orders that were compared lie within 1 meV per magnetic atom of each other, so in this method the crystal would order only below about 10 K, if at all, unless other pairs of spins couple more strongly.", "The magnetic order is undecided, since the lowest states are too close to rank with confidence. One of them has opposed spins and no net moment, and the values are for another.", "This is the lowest state found from seven collinear starts. The list's distances and energies, per magnetic atom, are from rougher runs with fewer k-points, on the structure relaxed from parallel spins. With the full k-points, and relaxed only where that promised a gain, the best other state lies within 0.1 meV per magnetic atom of it. In the rougher runs, an opposed order at +0.4 meV per magnetic atom has a gap in r²SCAN+U that is 0.13 eV wider than parallel spins'. The list leaves out further states, from +0.4 up. The atoms that count as magnetic here are 1/3 of the V.", "The electrons with a U may settle in several states, and this is the lowest that a search found in this cell."]}}